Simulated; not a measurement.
{"formula": "LaScO3", "space_group": "R-3c", "property": "infrared spectrum", "method": {"name": "r²SCAN, from the harmonic vibrations at Γ and the Born charges", "program": "dft", "known_error": "In our tests of r²SCAN on 200 measured infrared and Raman lines of 41 crystals, half of the frequencies were within 1.6% and nine in ten within 7%, soft ones worst, but no intensity was compared with a measurement."}, "notes": ["By symmetry, the optical modes are A1g + 4Eg, seen in Raman spectra alone; 3A2u + 5Eu, seen in infrared spectra alone; and 2A1u + 3A2g, seen in neither.", "Only a few kinds of bond are examined in naming a mode's motion, so it may also stretch others.", "The lines are at their harmonic, transverse frequencies, and a negative one is imaginary. Stability away from Γ wasn't calculated. Intensities are areas, averaged over directions and for a mole of the formula as it's written. A relative one has the largest as 100, and is null where symmetry forbids the line. Brackets give the direction of the field that is absorbed. Only the main shares of the kinetic energy are given.", "The remaining notes are on the crystal's structure and ground state.", "The gap in r²SCAN is typically 20 to 30% too narrow, by our tests."], "values": {"infrared_active_lines": 8, "strongest_line_cm-1": null, "as_calculated_for_the_unstable_structure": {"strongest_line_cm-1": 319, "its_intensity_km_per_mol": 2867, "total_intensity_km_per_mol": 5653, "highest_polar_longitudinal_frequency_cm-1": 675, "lines": [{"frequency_cm-1": -42, "symmetry": "Eg", "relative_intensity": null, "raman_active": true, "kinetic_energy": "O 71%, La 29%"}, {"frequency_cm-1": -39, "symmetry": "A2u (∥ c)", "relative_intensity": 20, "raman_active": false, "kinetic_energy": "O 60%, La 34%"}, {"frequency_cm-1": 67, "symmetry": "A2g", "relative_intensity": null, "raman_active": false, "kinetic_energy": "La 95%"}, {"frequency_cm-1": 114, "symmetry": "Eu (⊥ c)", "relative_intensity": 19, "raman_active": false, "kinetic_energy": "O 77%, La 17%"}, {"frequency_cm-1": 188, "symmetry": "Eg", "relative_intensity": null, "raman_active": true, "kinetic_energy": "La 71%, O 29%"}, {"frequency_cm-1": 239, "symmetry": "Eu (⊥ c)", "relative_intensity": 2, "raman_active": false, "kinetic_energy": "O 41%, Sc 38%, La 21%"}, {"frequency_cm-1": 287, "symmetry": "A2u (∥ c)", "relative_intensity": 15, "raman_active": false, "kinetic_energy": "Sc 67%, O 27%"}, {"frequency_cm-1": 319, "symmetry": "Eu (⊥ c)", "relative_intensity": 100, "raman_active": false, "kinetic_energy": "O 63%, Sc 36%"}, {"frequency_cm-1": 346, "symmetry": "A2g", "relative_intensity": null, "raman_active": false, "kinetic_energy": "O 95%"}, {"frequency_cm-1": 357, "symmetry": "A1u", "relative_intensity": null, "raman_active": false, "kinetic_energy": "Sc 100%"}, {"frequency_cm-1": 365, "symmetry": "Eu (⊥ c)", "relative_intensity": 5, "raman_active": false, "kinetic_energy": "Sc 97%", "motion": "stretches Sc–O"}, {"frequency_cm-1": 368, "symmetry": "A1g", "relative_intensity": null, "raman_active": true, "kinetic_energy": "O 100%"}, {"frequency_cm-1": 418, "symmetry": "Eg", "relative_intensity": null, "raman_active": true, "kinetic_energy": "O 100%"}, {"frequency_cm-1": 428, "symmetry": "A1u", "relative_intensity": null, "raman_active": false, "kinetic_energy": "O 100%"}, {"frequency_cm-1": 479, "symmetry": "A2u (∥ c)", "relative_intensity": 18, "raman_active": false, "kinetic_energy": "O 92%", "motion": "stretches Sc–O"}, {"frequency_cm-1": 504, "symmetry": "Eg", "relative_intensity": null, "raman_active": true, "kinetic_energy": "O 100%", "motion": "stretches Sc–O"}, {"frequency_cm-1": 522, "symmetry": "Eu (⊥ c)", "relative_intensity": 17, "raman_active": false, "kinetic_energy": "O 96%", "motion": "stretches Sc–O"}, {"frequency_cm-1": 696, "symmetry": "A2g", "relative_intensity": null, "raman_active": false, "kinetic_energy": "O 100%", "motion": "stretches Sc–O"}]}}, "structure": {"cell": {"a": 5.765, "c": 13.853}, "sites": [["La", "6a", 0, 0, 0.25], ["Sc", "6b", 0, 0, 0], ["O", "18e", 0.41, 0, 0.25]], "relaxed_in": "r²SCAN", "starting_structure": "a calculated one from the Open Quantum Materials Database"}, "ground_state": {"method": "r²SCAN", "program": "dft", "energy_above_hull_meV_per_atom": 22, "magnetic_order": "none"}, "notes_on_the_results": {"notes": ["No line or strength counts as a value, since the structure is unstable.", "The Born charges, as means over directions and each element's atoms, are 4.18 for La, 4.02 for Sc and −2.73 for O. A line's dipole needn't follow from the mean Born charges, since their principal values run from −3.29 to −2.08 for O.", "An imaginary frequency means that in r²SCAN the crystal would distort along that vibration. Moving the atoms along the vibration at 42i cm⁻¹ would lower the space group to C2/c, or further, depending on how its components are combined.", "The remaining notes are on the crystal's structure and ground state.", "The crystal lies 22 meV per atom above another structure of this formula, a measured one (COD 1532823) in space group Pnma."]}, "run_times": {"this_property": ["r²SCAN DFPT Γ-point phonons, permittivity and Born charges with their ground state (10 atoms, 4×4×4 k-mesh, further k-points of its own for the field's response): 15 s on 16 vCPUs (AMD EPYC)."]}}